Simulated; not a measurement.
{"series": "ZrO2 with 2n Al on cation sites, n Si on cation sites and n anion vacancies, in a cell of 32 formula units, stress-free", "what_changes": "the number n", "about": "These values are gathered from the members' own records, and the series may have further members that aren't given here. A pair of members is compared in the methods that have both. The methods disagree on it if two put it in opposite orders, each by more than any stated margin, and it's otherwise too close to tell if one is within that margin. Signs are counted likewise. A percentage is null where the mean size is within the margin. Agreement between methods doesn't show that they're right.", "quantities": [{"quantity": "the monoclinic (P2₁/c) phase's energy over the polar phase's, in meV per formula unit", "methods_and_checks": ["DFT, from structures that the learned potential PET-MAD proposed. Each semilocal functional has its own relaxations, and any other method is a single point on those of r²SCAN+rVV10. The nearest checks against measurements follow, for r²SCAN+rVV10. The tetragonal phase's energy over the monoclinic's at 0 K, against the heats of that change in hot HfO2 and ZrO2: 28% too high on 2 values (mark 30%); the change is 98% off. This missed our marks. Whether the dopants with which one lab found a high remanent polarisation (Y, La, Sr, Ba, Nd, Sm and Er) favour polar over monoclinic HfO2, at 6.25%, more than those with a low one (Al, Ga, In, Mg, Co and Ni): 42 of 42 pairs go the right way. This met our marks. The order within either group wasn't tested. Which way HfO2's phases move with more Y, Sr, Ba, Mg or Ce, against experiment: 5 of 6 go the right way. This met our marks. The wrong one is Mg's."], "members": [{"member": "n = 0 (Zr32O64)", "r²SCAN+rVV10": -34.2, "r²SCAN": -50.4, "PBEsol": -52.7, "LDA": -39.5, "HSE06": -62.7, "RPA@r²SCAN": -39.3}, {"member": "n = 1 (Zr29Al2SiO63)", "note": "Its own record lists a doubt. The cell that is listed as the polar phase is strongly distorted, and lies 31% of the way to the tetragonal phase. The cell that is listed as the monoclinic phase is strongly distorted, and lies 28% of the way to the tetragonal phase.", "r²SCAN+rVV10": -19.8, "r²SCAN": -37.3, "PBEsol": -32.5, "LDA": -14.5, "HSE06": -50.6}, {"member": "n = 2 (Zr26Al4Si2O62)", "note": "The polar phase isn't kept in LDA. Its own record lists a doubt. The cell that is listed as the polar phase is strongly distorted, and lies 33% of the way to the tetragonal phase.", "r²SCAN": -102.3, "PBEsol": -96.4, "HSE06": -108.9}]}, {"quantity": "the tetragonal (P4₂/nmc) phase's energy over the polar phase's, in meV per formula unit", "methods_and_checks": ["DFT, from structures that the learned potential PET-MAD proposed. Each semilocal functional has its own relaxations, and any other method is a single point on those of r²SCAN+rVV10. The nearest checks against measurements follow, for r²SCAN+rVV10. The tetragonal phase's energy over the monoclinic's at 0 K, against the heats of that change in hot HfO2 and ZrO2: 28% too high on 2 values (mark 30%); the change is 98% off. This missed our marks. Whether the dopants with which one lab found a high remanent polarisation (Y, La, Sr, Ba, Nd, Sm and Er) favour polar over monoclinic HfO2, at 6.25%, more than those with a low one (Al, Ga, In, Mg, Co and Ni): 42 of 42 pairs go the right way. This met our marks. The order within either group wasn't tested. Which way HfO2's phases move with more Y, Sr, Ba, Mg or Ce, against experiment: 5 of 6 go the right way. This met our marks. The wrong one is Mg's."], "members": [{"member": "n = 0 (Zr32O64)", "r²SCAN+rVV10": 26.8, "r²SCAN": 30.4, "PBEsol": 26.0, "LDA": 10.1, "HSE06": 31.7, "RPA@r²SCAN": 24.3}, {"member": "n = 1 (Zr29Al2SiO63)", "note": "Its own record lists a doubt. The cell that is listed as the polar phase is strongly distorted, and lies 31% of the way to the tetragonal phase.", "r²SCAN+rVV10": -35.5, "r²SCAN": -33.8, "PBEsol": -27.5, "LDA": -38.8, "HSE06": -32.7}, {"member": "n = 2 (Zr26Al4Si2O62)", "note": "The polar phase isn't kept in LDA. Its own record lists a doubt. The cell that is listed as the polar phase is strongly distorted, and lies 33% of the way to the tetragonal phase.", "r²SCAN": -121.3, "PBEsol": -118.3, "HSE06": -120.6}]}, {"quantity": "the polar phase's gap, in eV", "methods_and_checks": ["DFT, from structures that the learned potential PET-MAD proposed. Each semilocal functional has its own relaxations, and any other method is a single point on those of r²SCAN+rVV10. The gap counts a defect's level. The nearest checks against measurements follow. The HSE06 gap, against a film of Hf0.5Zr0.5O2: 6% too high on 1 value (mark 10%). This met our marks."], "members": [{"member": "n = 0 (Zr32O64)", "r²SCAN+rVV10": 4.4, "r²SCAN": 4.4, "PBEsol": 3.87, "LDA": 3.9, "HSE06": 5.52, "G₀W₀@r²SCAN": 5.76}, {"member": "n = 1 (Zr29Al2SiO63)", "note": "Its own record lists a doubt. The cell that is listed as the polar phase is strongly distorted, and lies 31% of the way to the tetragonal phase.", "r²SCAN+rVV10": 4.05, "r²SCAN": 4.08, "PBEsol": 3.61, "LDA": 3.61, "HSE06": 5.18}, {"member": "n = 2 (Zr26Al4Si2O62)", "note": "The polar phase isn't kept in LDA. Its own record lists a doubt. The cell that is listed as the polar phase is strongly distorted, and lies 33% of the way to the tetragonal phase.", "r²SCAN+rVV10": 3.87, "r²SCAN": 3.88, "PBEsol": 3.4, "HSE06": 4.97}], "agreement": {"margin": 0.03, "all methods": {"on_each_member's_sign": {"agree": 3, "disagree": 0}, "on_each_pair's_order": {"agree": 3, "disagree": 0}}, "r²SCAN against r²SCAN+rVV10": {"on_each_member's_sign": {"agree": 3, "disagree": 0}, "on_each_pair's_order": {"agree": 3, "disagree": 0}, "mean_difference": 0.0133, "mean_absolute_difference_as_percent_of_the_mean_size": 0.3, "mean_absolute_difference_in_changes_between_members_as_percent_of_their_mean_size": 5.7}, "PBEsol against r²SCAN+rVV10": {"on_each_member's_sign": {"agree": 3, "disagree": 0}, "on_each_pair's_order": {"agree": 3, "disagree": 0}, "mean_difference": -0.48, "mean_absolute_difference_as_percent_of_the_mean_size": 11.7, "mean_absolute_difference_in_changes_between_members_as_percent_of_their_mean_size": 17.0}, "HSE06 against r²SCAN+rVV10": {"on_each_member's_sign": {"agree": 3, "disagree": 0}, "on_each_pair's_order": {"agree": 3, "disagree": 0}, "mean_difference": 1.12, "mean_absolute_difference_as_percent_of_the_mean_size": 27.2, "mean_absolute_difference_in_changes_between_members_as_percent_of_their_mean_size": 5.7}, "LDA against r²SCAN+rVV10": {"on_each_member's_sign": {"agree": 2, "disagree": 0}, "on_each_pair's_order": {"agree": 1, "disagree": 0}, "mean_difference": -0.47, "mean_absolute_difference_as_percent_of_the_mean_size": 11.1, "mean_absolute_difference_in_changes_between_members_as_percent_of_their_mean_size": 17.1}}}, {"quantity": "the barrier to uniform reversal across the cation planes, in meV per formula unit", "methods_and_checks": ["DFT, from structures that the learned potential PET-MAD proposed. Each semilocal functional has its own relaxations, and any other method is a single point on those of r²SCAN+rVV10. A barrier is its top over the starting state, so it leaves out the larger climb from any lower structure on the way. Barriers have no measured values. The nearest checks against measurements follow, for r²SCAN+rVV10. The steepest slope of a uniform reversal's energy against its polarisation, on the route where it's least, against the coercive fields along c of (111) HfO2 films with Ce, Y or Zr: 7.7 times as large on 5 values (mark 50%). This missed our marks. Films switch by nuclei and moving walls."], "members": [{"member": "n = 0 (Zr32O64)", "r²SCAN+rVV10": 129.1, "r²SCAN": 142.4, "PBEsol": 134.8, "LDA": 130.7, "HSE06": 163.8, "RPA@r²SCAN": 144.0}, {"member": "n = 1 (Zr29Al2SiO63)", "note": "Its own record lists a doubt. The cell that is listed as the polar phase is strongly distorted, and lies 31% of the way to the tetragonal phase.", "r²SCAN+rVV10": 146.1, "r²SCAN": 154.1, "PBEsol": 142.1, "LDA": 141.8, "HSE06": 167.3}, {"member": "n = 2 (Zr26Al4Si2O62)", "note": "No value, as the reversed state relaxed to a structure nearer to the tetragonal phase."}], "agreement": {"margin": 2.0, "all methods": {"on_each_member's_sign": {"agree": 2, "disagree": 0}, "on_each_pair's_order": {"agree": 1, "disagree": 0}}, "r²SCAN against r²SCAN+rVV10": {"on_each_member's_sign": {"agree": 2, "disagree": 0}, "on_each_pair's_order": {"agree": 1, "disagree": 0}, "mean_difference": 10.7, "mean_absolute_difference_as_percent_of_the_mean_size": 7.7, "mean_absolute_difference_in_changes_between_members_as_percent_of_their_mean_size": 31.2}, "PBEsol against r²SCAN+rVV10": {"on_each_member's_sign": {"agree": 2, "disagree": 0}, "on_each_pair's_order": {"agree": 1, "disagree": 0}, "mean_difference": 0.85, "mean_absolute_difference_as_percent_of_the_mean_size": 3.5, "mean_absolute_difference_in_changes_between_members_as_percent_of_their_mean_size": 57.1}, "LDA against r²SCAN+rVV10": {"on_each_member's_sign": {"agree": 2, "disagree": 0}, "on_each_pair's_order": {"agree": 1, "disagree": 0}, "mean_difference": -1.35, "mean_absolute_difference_as_percent_of_the_mean_size": 2.1, "mean_absolute_difference_in_changes_between_members_as_percent_of_their_mean_size": 34.7}, "HSE06 against r²SCAN+rVV10": {"on_each_member's_sign": {"agree": 2, "disagree": 0}, "on_each_pair's_order": {"agree": 1, "disagree": 0}, "mean_difference": 28.0, "mean_absolute_difference_as_percent_of_the_mean_size": 20.3, "mean_absolute_difference_in_changes_between_members_as_percent_of_their_mean_size": 79.4}}}, {"quantity": "the barrier on the lowest free path found, in meV per formula unit", "methods_and_checks": ["DFT, from structures that the learned potential PET-MAD proposed. Each semilocal functional has its own relaxations, and any other method is a single point on those of r²SCAN+rVV10. A barrier is its top over the starting state, so it leaves out the larger climb from any lower structure on the way. On a free path the rows of atoms needn't reverse in step, so its barrier depends on the cell's size. The main method is r²SCAN+rVV10. The other methods have only the saddle that is highest in the main one. Barriers have no measured values. The nearest checks against measurements follow, for r²SCAN+rVV10. The steepest slope of a uniform reversal's energy against its polarisation, on the route where it's least, against the coercive fields along c of (111) HfO2 films with Ce, Y or Zr: 7.7 times as large on 5 values (mark 50%). This missed our marks. Films switch by nuclei and moving walls."], "members": [{"member": "n = 0 (Zr32O64)", "note": "Its rows are in step at its top.", "r²SCAN+rVV10": 42.2, "r²SCAN": 40.8, "PBEsol": 41.6, "LDA": 38.3, "HSE06": 40.9}, {"member": "n = 1 (Zr29Al2SiO63)", "note": "Not every route had a reversed state to search towards. Its own record lists a doubt. The cell that is listed as the polar phase is strongly distorted, and lies 31% of the way to the tetragonal phase.", "r²SCAN+rVV10": 74.0, "r²SCAN": 77.7, "PBEsol": 69.6, "LDA": 70.3, "HSE06": 82.5}, {"member": "n = 2 (Zr26Al4Si2O62)", "note": "No value, for a reason that its own record gives."}], "agreement": {"margin": 2.0, "all methods": {"on_each_member's_sign": {"agree": 2, "disagree": 0}, "on_each_pair's_order": {"agree": 1, "disagree": 0}}, "r²SCAN against r²SCAN+rVV10": {"on_each_member's_sign": {"agree": 2, "disagree": 0}, "on_each_pair's_order": {"agree": 1, "disagree": 0}, "mean_difference": 1.15, "mean_absolute_difference_as_percent_of_the_mean_size": 4.4, "mean_absolute_difference_in_changes_between_members_as_percent_of_their_mean_size": 16.0}, "PBEsol against r²SCAN+rVV10": {"on_each_member's_sign": {"agree": 2, "disagree": 0}, "on_each_pair's_order": {"agree": 1, "disagree": 0}, "mean_difference": -2.5, "mean_absolute_difference_as_percent_of_the_mean_size": 4.3, "mean_absolute_difference_in_changes_between_members_as_percent_of_their_mean_size": 11.9}, "LDA against r²SCAN+rVV10": {"on_each_member's_sign": {"agree": 2, "disagree": 0}, "on_each_pair's_order": {"agree": 1, "disagree": 0}, "mean_difference": -3.8, "mean_absolute_difference_as_percent_of_the_mean_size": 6.5, "mean_absolute_difference_in_changes_between_members_as_percent_of_their_mean_size": 0.6}, "HSE06 against r²SCAN+rVV10": {"on_each_member's_sign": {"agree": 2, "disagree": 0}, "on_each_pair's_order": {"agree": 1, "disagree": 0}, "mean_difference": 3.6, "mean_absolute_difference_as_percent_of_the_mean_size": 8.4, "mean_absolute_difference_in_changes_between_members_as_percent_of_their_mean_size": 30.8}}}, {"quantity": "the polarisation that reverses across the cation planes, in μC/cm²", "methods_and_checks": ["DFT, from structures that the learned potential PET-MAD proposed. Each semilocal functional has its own relaxations, and any other method is a single point on those of r²SCAN+rVV10. The nearest checks against measurements follow, for r²SCAN+rVV10. The polarisation by the tetragonal route, against spontaneous ones inferred from Y-doped HfO2 films: 12% off on 3 values (mark 20%). This met our marks. That polarisation, against √3 times the remanent one of (111) HfO2 films with Ce, Y or Zr: 2.1 times as large on 5 values (mark 20%); the changes are 46% off; 2 of 2 go the right way. This missed our marks. A remanent value counts only the part of a film that is polar and switches."], "members": [{"member": "n = 0 (Zr32O64)", "r²SCAN+rVV10": 66.5, "r²SCAN": 67.8, "PBEsol": 66.2, "LDA": 66.1}, {"member": "n = 1 (Zr29Al2SiO63)", "note": "Its own record lists a doubt. The cell that is listed as the polar phase is strongly distorted, and lies 31% of the way to the tetragonal phase.", "r²SCAN+rVV10": 83.2, "r²SCAN": 84.0, "LDA": 82.2}, {"member": "n = 2 (Zr26Al4Si2O62)", "note": "No value, as the reversed state relaxed to a structure nearer to the tetragonal phase."}]}]}